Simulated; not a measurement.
{"formula": "Zn3V2O8", "space_group": "Cmce", "property": "a calculation that gave no result", "of": {"calculation": "a search for hops in a learned potential", "settings": {"ion": "O", "by": "vacancy"}}, "method": {"name": "a search for hops in a learned potential, for the crystal as relaxed in r²SCAN", "program": "UPET 0.3.1, and the DFT code"}, "notes": ["The remaining notes are on the crystal's structure and ground state.", "In our tests on thirteen oxides of pentavalent V, the gap in r²SCAN was from 13% narrower than the measured one to 30% wider, and more often wider."], "structure": {"cell": {"a": 6.052, "b": 11.54, "c": 8.243}, "sites": [["Zn", "4a", 0, 0, 0], ["Zn", "8e", 0.25, 0.1361, 0.25], ["V", "8f", 0, 0.1223, 0.6202], ["O", "8f", 0, 0.0006, 0.7547], ["O", "8f", 0, 0.2501, 0.2277], ["O", "16g", 0.2284, 0.1183, 0.5011]], "relaxed_in": "r²SCAN", "starting_structure": "a calculated one from the Materials Project"}, "ground_state": {"method": "r²SCAN", "program": "dft", "energy_above_hull_meV_per_atom": 0, "magnetic_order": "none"}, "notes_on_the_results": {"notes": ["No barrier is given for O by vacancies, since the search in the learned potential failed to reach the saddle of a hop that may decide the barrier, and a second search, in PET-OMat, gave no sound path either. So DFT had no sound path to calculate. The search ran in the learned potential PET-MAD, in a supercell of 78 atoms that repeats every 8.2 Å, with the crystal's lattice held. The vacancy and its saddles were then relaxed again in a cell of 312 atoms (14.2 Å), whose energies are given. The potential has no notion of charge. The vacancy can rest in several forms. The lowest turned up only along one of the paths, and is at O1 (1 atom of V has moved 1.5 Å). Another, which is 0.64 eV higher, is at O3 (1 atom of V has moved 1.3 Å). Another, which is 2.01 eV higher, is at O1. Another, which is 2.10 eV higher, is at O2. Energies are counted from the vacancy's lowest form. The vacancy's lowest hops are one from O3 to O3, of 2.73 Å along b, with its saddle at 0.95 eV (1.26 in the smaller cell); one from O3 to O1, of 2.87 Å along ⟨212⟩, at 2.01 eV; one from O3 to O1, of 2.93 Å, at 2.01 eV; one from O1 to O1, of 3.03 Å along a, at 2.01 eV; one from O3 to O2, of 3.16 Å along ⟨212⟩, at 2.10 eV. Of 24 candidate hops, 12 were followed to a saddle, and 5 of those proved to be several hops in a row. As the potential relaxes them, without DFT, the hops that it followed to a saddle cross the crystal in the ac plane at 2.01 eV, which is at best an upper limit. That figure doesn't count as a value. Halfway along, and roughly relaxed by the potential in the smaller cell, one hop whose saddle wasn't reached lies at 4.01 eV. The search broke down there, so that is no result. Its band had its highest image at 17.55 eV when given up, which is no result either. The search was then repeated with PET-OMat as the potential. As the potential relaxes them, without DFT, the hops that it followed to a saddle cross the crystal along a at 1.86 eV, which is at best an upper limit. That figure doesn't count as a value. Halfway along, and roughly relaxed by the potential in the smaller cell, 3 hops whose saddles weren't reached lie at 1.17 eV, 1.62 eV and 5.98 eV. The search broke down there, so that is no result. Their bands had their highest images at 37.93 eV, 1.63 eV and 10.01 eV when given up, which is no result either. Every barrier, place, length and energy here, but the perfect crystal's, comes from structures that the learned potential relaxed and DFT didn't. Fixed settings of the search for hops, unless a run says otherwise: BFGS relaxes the defect's forms to 0.015 eV/Å or for 150 steps, whichever comes first. A band starts with 5 to 9 images between its ends, and has springs of 1 eV/Å² and the improved tangent. FIRE moves it to 0.3 eV/Å or for 25 steps, and then, with its top image climbing and looser limits for the others, to 0.04 eV/Å or for 80 steps. A band that passes a resting place is split there. A top image that hasn't settled is then moved on its own, by BFGS. A hop is given up if its ends relax to other places, if over 0.12 eV/Å is left on its top image, or if an atom jumps over 2.2 Å between images. In a larger cell BFGS relaxes each form and saddle to 0.01 eV/Å or for 110 steps, with a saddle kept from moving along its band. Any band still running 120 minutes into the search is stopped, and so is any relaxation at 180 minutes. Within one search, any second potential only recalculates the energies, with no atom moved, and its figures aren't given here."]}, "run_times": {"this_calculation": ["The learned potential PET-MAD, relaxations and nudged elastic bands for a vacancy's hops (77 atoms, at least 12 paths, minima and saddles relaxed again with 311 atoms): 74 min on 16 vCPUs (AMD EPYC).", "The learned potential PET-OMat, relaxations and nudged elastic bands for a vacancy's hops (77 atoms, at least 13 paths, minima and saddles relaxed again with 311 atoms): 50 min on 16 vCPUs (Intel Xeon).", "Together these used 33 vCPU-hours."]}}